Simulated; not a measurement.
{"formula": "Ag2Mo2O7", "space_group": "P-1", "property": "relaxed structure and ground state", "method": {"name": "LDA", "program": "dft", "in_general": "The crystal is relaxed with density functional theory in a plane-wave PAW code, using LDA, the local density approximation, with spin. DFT starts from a learned potential's guess (PET-MAD or PET-OMat) where that lies near the starting structure, and from the starting structure too where the guess goes far. A few collinear magnetic orders are tried wherever a moment survives, and the relaxation keeps the starting symmetry unless such an order lowers it. All this is at 0 K, for perfectly ordered crystals, without zero-point energy, spin–orbit coupling, a Hubbard U or long-range dispersion forces.", "caveats": ["Its PAW files were made for PBE, and in tests two programs' LDA formation energies typically differed by 0.01 eV per atom, and by 0.02 in oxides."]}, "values": {"volume_Å3_per_atom": 12.3, "density_g_per_cm3": 6.38, "formation_energy_eV_per_atom": -1.672, "band_gap_eV": 1.36, "least_direct_gap_eV": 1.42, "magnetic_order": "none"}, "structure": {"cell": {"a": 6.009, "b": 7.316, "c": 7.451, "alpha": 112.24, "beta": 92.14, "gamma": 113.68}, "sites": [["Ag", "2i", 0.1738, 0.1863, 0.2088], ["Ag", "2i", 0.2243, 0.7115, 0.5442], ["Mo", "2i", 0.2441, 0.7332, 0.0482], ["Mo", "2i", 0.334, 0.3227, 0.7447], ["O", "2i", 0.0752, 0.3739, 0.8877], ["O", "2i", 0.1329, 0.7421, 0.8307], ["O", "2i", 0.1659, 0.0405, 0.6586], ["O", "2i", 0.2622, 0.3892, 0.5555], ["O", "2i", 0.3486, 0.6489, 0.2708], ["O", "2i", 0.3835, 1.0106, 0.22], ["O", "2i", 0.4896, 0.3323, 0.0332]], "relaxed_in": "LDA", "starting_structure": "a measured one from the Crystallography Open Database", "before_relaxation": {"space_group": "P-1", "cell": {"a": 6.095, "b": 7.501, "c": 7.681, "alpha": 110.4, "beta": 93.3, "gamma": 113.5}, "sites": [["Ag", "2i", 0.2155, 0.2216, 0.2331], ["Ag", "2i", 0.2273, 0.7375, 0.5378], ["Mo", "2i", 0.2421, 0.7284, 0.0444], ["Mo", "2i", 0.3292, 0.3298, 0.7517], ["O", "2i", 0.0767, 0.3845, 0.8954], ["O", "2i", 0.1474, 0.7607, 0.8422], ["O", "2i", 0.1593, 0.0566, 0.6684], ["O", "2i", 0.2477, 0.4015, 0.5714], ["O", "2i", 0.3591, 0.6328, 0.2653], ["O", "2i", 0.3736, 0.9849, 0.2223], ["O", "2i", 0.4912, 0.3297, 0.03]]}}, "measured": ["Measured at an unlisted temperature: a = 6.095 Å, b = 7.501 Å, c = 7.681 Å, α = 110.40°, β = 93.30° and γ = 113.50° (Journal of the Chemical Society. Dalton Transactions, Inorganic Chemistry, page 1316, 1976; COD 4027813). The relaxed volume is 7.9% smaller. In the measured cell, the relaxed fractional coordinates put every atom within 0.28 Å of its measured place."], "notes_on_the_results": {"notes": ["Relaxed Ag₂Mo₂O₇: space group P-1, 22 atoms in the primitive cell, 12.30 Å³ per atom, 6.38 g/cm³", "Neighbours: Ag1 has 6 O (5 at 2.15 to 2.56 and 1 at 2.95 Å) and 2 Ag at 3.16 and 3.22 Å [3 more O at 3.31 to 3.34 Å]. Ag2 has 6 O at 2.14 to 2.71 Å and 1 Ag at 2.98 Å [1 more O at 3.20 Å]. Mo1 and Mo2 have 6 O at 1.72 to 2.28 Å [MoO₆ octahedron, uneven bonds, angles 72 to 107°]. O1 has 3 Mo (1 at 1.91, 1 at 2.00 and 1 at 2.18 Å). O2 has 1 Mo at 1.76 Å and 2 Ag at 2.15 and 2.18 Å. O3 has 1 Mo at 1.72 Å and 2 Ag at 2.41 and 2.56 Å. O4 has 1 Mo at 1.75 Å and 3 Ag (1 at 2.35, 1 at 2.49 and 1 at 2.71 Å). O5 has 2 Mo at 1.85 and 2.13 Å and 2 Ag at 2.14 and 2.95 Å. O6 has 1 Mo at 1.75 Å and 2 Ag at 2.15 and 2.43 Å. O7 has 3 Mo (1 at 1.90, 1 at 2.19 and 1 at 2.28 Å) and 1 Ag at 2.46 Å. The shortest Mo–Mo distance is 3.16 Å and Ag–Mo 3.28 Å.", "DFT ends in this structure both from the starting structure and from a learned potential's guess.", "Formation energy: −1.672 eV per atom, from fcc Ag (space group Fm-3m), bcc Mo (space group Im-3m) and O₂ molecules.", "Magnetism: no moments survive from a start with parallel spins.", "Band gap (LDA): 1.36 eV, indirect, from the zone-boundary point k = (0.5, 0, −0.5) to the zone-boundary point k = (0.5, −0.5, 0.5). The least direct gap is 1.42 eV, at a point near k = (−0.46, 0.2, 0.47). Here k is in the reciprocal axes of the conventional cell."]}, "run_times": {"this_calculation": ["The learned potential PET-MAD, first guess at the structure, which DFT may not use (22 atoms): 15 s on 4 vCPUs (AMD EPYC).", "LDA single point, 2 runs (22 atoms, 36 k-points, spin-polarised): 24 to 25 s each on 4 vCPUs (AMD EPYC).", "LDA single point (22 atoms, 150 k-points): 12 s on 16 vCPUs (Intel Xeon).", "LDA relaxation, 2 runs (22 atoms): 12 s (24 k-points, 10 steps) and 15 s (36 k-points, 11 steps) on 16 vCPUs (Intel Xeon).", "LDA single point with band energies, 2 runs (22 atoms, 36 k-points): 10 s (bands at 156 k-points) and 21 s (bands at 59 k-points) on 16 vCPUs (AMD EPYC).", "Together these used 23 vCPU-minutes."]}}